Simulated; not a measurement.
{"formula": "Ca2LaAl9", "space_group": "R-3m", "property": "optical response and colour of a metal", "method": {"name": "r²SCAN", "program": "dft", "known_error": "In our tests on 21 metals, its reflectance near 633 nm missed the measured one by 4 percentage points in the median, but by 19 to 28 in copper, TiN and AuAl₂, and in an earlier test by 38 in VN."}, "notes": ["The spectrum is that of independent particles, without local fields or spin–orbit coupling. The free electrons' damping isn't calculated, but taken as 0.1 eV. The transitions between bands are smeared by 0.1 eV, and their lifetimes, which would smooth peaks and dips, are left out.", "A reflectance is a flat surface's at normal incidence, and the colour is that of its mirror reflection in daylight. They and ε are means over polarisations. The film is free-standing and has that mean ε, and the sunlight is AM1.5G. The sphere is far smaller than the wavelength, and a value for a range is a mean over photon energy. The dip is the lowest clear local minimum from 390 to 750 nm, and its place is only rough.", "r²SCAN misplaces the f levels of La, so the transitions from or to them are unreliable.", "The lowest plasmon is taken as the first energy at which ε₁ rises through zero with an ε₂ under 2, or under 5 if that zero is sharp. The strongest peak of energy loss can lie far higher. Over 8 eV ε₁ often grazes zero, so the plasmon can be many eV wide, and another zero could have counted. Its energy hasn't been tested against measurement."], "structure": {"cell": {"a": 5.648, "c": 26.685}, "sites": [["Ca", "6c", 0, 0, 0.142], ["La", "3a", 0, 0, 0], ["Al", "3b", 0, 0, 0.5], ["Al", "6c", 0, 0, 0.3354], ["Al", "18h", 0.1643, 0.8357, 0.2513]], "relaxed_in": "r²SCAN", "starting_structure": "a calculated one from the Alexandria database"}, "values": {"unscreened_plasma_energy_of_free_electrons_eV": 3.94, "least_unscreened_plasma_energy_over_polarisations_eV": 3.66, "polarisation_of_plasmon_and_onset": "across c", "lowest_plasmon_eV": 13.65, "interband_onset_eV": null, "reflectance_percent": {"450 nm": 64, "550 nm": 64, "633 nm": 69, "650 nm": 68}, "permittivity_at_633_nm": {"ε1": -14, "ε2": 26}, "dip_in_reflectance": {"wavelength_nm": 420, "reflectance_percent": 62}, "interband_ε2": {"0.5 eV": 117, "0.75 eV": 75, "1 eV": 59, "1.25 eV": 46, "1.5 eV": 40, "2 eV": 24, "3 eV": 17, "5 eV": 4.7}, "plasmonic_quality_−ε1/ε2_at_633_nm": 0.52, "colour_CIELAB": {"L*": 85, "a*": 2, "b*": 2, "C*": 3}, "sunlight_absorbed_by_an_opaque_piece_percent": 30, "daylight_through_a_10_nm_film_percent": 18, "width_of_hyperbolic_range_eV": 0.0, "absorption_of_a_small_sphere_in_water_um2_per_um3": {"400 to 700 nm": 12, "700 to 1350 nm": 3.2}, "mean_interband_ε2_from_800_to_2500_nm": 63}, "ground_state": {"method": "r²SCAN", "program": "dft", "energy_above_hull_meV_per_atom": 0, "magnetic_order": "none"}, "notes_on_the_results": {"notes": ["The free electrons' plasma energy is 3.94 eV (4.1 across c and 3.7 along c). The plasmon is given for light polarised across c, where the crystal conducts best. With the transitions between bands, the lowest plasmon lies at 13.65 eV, where that polarisation's ε₁ rises through zero and ε₂, with the free electrons' part, is 0.08.", "For light polarised across c, the ε₂ of the transitions between bands is already over 1 at 0.3 eV, the lowest energy that is looked at, so no onset is given. A clear window, in which it stays under 1 just above the plasmon, is looked for only where the plasmon lies under 5 eV.", "At 633 nm, depending on the polarisation, it reflects 67% across c and 72% along c, a contrast of 4 points by the unrounded values.", "The absorption of a small sphere of it in water has no strong, clear peak between 0.5 and 5 eV, but rises to 82 μm² per μm³ by 5 eV. The sphere's plasmon needs ε₁ near −3.5 and a small ε₂."]}, "run_times": {"this_property": ["r²SCAN single point with independent-particle optics (12 atoms, 256 k-points, 125 bands, k·p interpolation between the k-points): 77 s on 4 vCPUs (AMD EPYC)."]}}